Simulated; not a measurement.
{"step": "cyclo[C(CH2CH3)CH2CH2CHCH]* → EtCpH* + H*", "abbreviations": {"EtCpH": "1-ethylcyclopentadiene, C7H10"}, "face": "Ru(0001)", "about": "Part of a network of reactions for the thermal atomic layer deposition of Ru on itself. The slab was cut from the crystal at rev-vdW-DF2's lattice (a = 2.711, c = 4.276 Å), and is 6.4 Å thick, with its lowest 50% of atoms held. In rev-vdW-DF2's tests of this slab with Cl, CO and an adatom, a finer k-mesh than the energies' moved an energy of adsorption by up to 0.01 eV (0.5%), a wider cell (where the site was the same) by 0.01 eV (0.6%), and more held layers by 0.07 eV (3.3%), where the percentages are of those energies' mean size.", "method": "Plane-wave PAW DFT in our DFT code. rev-vdW-DF2 made the structures and vibrations, from starts that learned potentials proposed, and r²SCAN+rVV10, optB88-vdW and RPBE are single points on those structures. optB88-vdW is close kin to rev-vdW-DF2, so their agreement shows little, and RPBE has no dispersion, so it binds large fragments too weakly. A star marks what is adsorbed. Each fragment is alone in its cell on a clean face, where a film that grows is crowded and rough. Energies are electronic, with no zero-point energy unless they say so. The slab is Ru64, with its lowest 32 atoms held, in a cell of 1.02 nm² by 25 Å, with a dipole correction. Its k-mesh is 2×2 shifted for structures and 3×3 shifted for energies, which are extrapolated from a Gaussian smearing of 0.2 eV. Each energy had a search for lower electronic states. rev-vdW-DF2's also tested for a magnet, and the other methods have spin only where it found one. Wavenumbers are with the slab held still, so by the reduced mass the stretch of a bond to one of its atoms is too low, by up to about half where that atom is much the lighter. Reactants and products are each at their lowest found, and apart, from runs that aren't among those timed here. Atoms count as bonded within 1.22 times the sum of their covalent radii plus 0.1 Å, and hollows of different stacking aren't told apart.", "search": "The learned potential PET-MAD began 18 scans and 40 guesses with the bonds half made, and refined the lowest, which it also tried at 24 other places. Another learned potential climbed from 32 copies of the lowest tops. DFT tried 3 of the lowest paths, and a lower one may exist. Moves between sites and conformers are taken to be faster than the step. One calculator jumped between all these structures, which is the likely cause of any warning on its trajectory's energy.", "known_errors": ["Against 15 barriers of small molecules on Ru, Rh, Ir and NiAl, derived from measurements (three are those of functionals that match molecular beams, one of them RPBE), the mean absolute error was 0.41 eV (46% of the mean size) in rev-vdW-DF2, 0.50 (55%) in r²SCAN+rVV10, 0.35 (39%) in optB88-vdW and 0.16 (18%) in RPBE. On average rev-vdW-DF2 put the 7 from the gas 0.56 eV (77%) too low, the 5 splittings on the surface 0.29 eV (31%) too low and the 3 recombinations 0.28 eV (22%) too high. In rev-vdW-DF2, 29 differences between them of over 0.2 eV (0.87 on average) were 58% off, and 86% had the right sign. So rev-vdW-DF2 missed our pass mark (0.2 eV and 25%, with differences under 50% off and 85% right in sign). RPBE met it. Trends between faces are barely tested. No measured case had a halogen, a precursor or a large ligand, or was on Mo or a silicide.", "A random 162 steps were searched again on PET-MAD alone, about three times as hard and from another seed. In rev-vdW-DF2 its top was over 0.1 eV lower (about 14% of a typical barrier) in 24, and that much higher in 11. Only 10 of the lower ones were converged saddles that lead to the products, and those were at most 0.5 eV lower.", "As a test of the program alone, VASP made r²SCAN+rVV10 single points on the same structures for 1099 steps of smaller fragments without spin. Its barriers differed from our DFT code's by a mean 0.004 eV (0.6% of their mean size), and by at most 0.03."], "outcome": "The top is a saddle that was converged on DFT's forces, with a negative curvature along its mode. DFT relaxations from its two sides gave the structures before and after it. Those could stop at 0.05 eV/Å, so either may be a shelf and no true minimum.", "top_above_the_reactants_eV": {"rev-vdW-DF2": 0.41, "r²SCAN+rVV10": 0.43, "optB88-vdW": 0.47, "RPBE": 0.41, "range": "0.06 eV, 14% of their mean size (0.06 eV without RPBE)"}, "reaction_energy_eV": {"rev-vdW-DF2": -0.41, "r²SCAN+rVV10": -0.46, "optB88-vdW": -0.34, "RPBE": -0.34, "range": "0.12 eV, 31% of their mean size (0.12 eV without RPBE)", "signs": "agree"}, "rates": {"about": "By transition-state theory, at kT/h over the highest in free energy of the top and the two sides, with no tunnelling, diffusion or count of equivalent paths. Where two fragments meet, a constant is per site, and is to be multiplied by both coverages. The adsorbate's atoms vibrate harmonically on a rigid slab, with imaginary modes and those under 50 cm⁻¹ raised to that, which understates the entropy of what is loosely bound.", "°C": [200, 300, 400], "forward": {"rev-vdW-DF2_zero_point_change_to_the_top_eV": -0.1, "rev-vdW-DF2_prefactor_over_the_top_at_300_°C_per_s": "1.7e+13", "log10_rate_constant_per_s": {"rev-vdW-DF2": [9.9, 10.5, 11.0], "r²SCAN+rVV10": [9.7, 10.4, 10.9], "optB88-vdW": [9.3, 10.0, 10.6], "RPBE": [9.8, 10.5, 11.0], "range": [0.6, 0.5, 0.4], "range_without_RPBE": [0.6, 0.5, 0.4]}}, "backward": {"rev-vdW-DF2_zero_point_change_to_the_top_eV": 0.0, "rev-vdW-DF2_prefactor_over_the_top_at_300_°C_per_s": "1.4e+13", "log10_rate_constant_per_s": {"rev-vdW-DF2": [4.4, 5.9, 7.1], "r²SCAN+rVV10": [3.7, 5.4, 6.6], "optB88-vdW": [4.5, 6.0, 7.1], "RPBE": [5.1, 6.5, 7.5], "range": [1.4, 1.1, 0.9], "range_without_RPBE": [0.8, 0.6, 0.5]}}}, "in_rev-vdW-DF2": {"apart": {"cyclo[C(CH2CH3)CH2CH2CHCH]*": "C to 1 Ru (×2); C to 3 Ru; H to 1 Ru", "EtCpH*": "C to 1 Ru (×4); H to 1 Ru", "H*": "H to 3 Ru"}, "along_the_path": {"before": {"eV_against_the_top_on_the_structures_mesh": -0.33, "parting_C13–H14_Å": 1.14, "bonded": "C to 1 Ru (×2); C to 3 Ru; H to 1 Ru"}, "top": {"eV_against_the_top_on_the_structures_mesh": 0.0, "parting_C13–H14_Å": 1.41, "bonded": "C to 1 Ru (×3); C to 2 Ru; H to 1 Ru"}, "after": {"eV_against_the_top_on_the_structures_mesh": -0.51, "parting_C13–H14_Å": 2.54, "bonded": "C to 1 Ru (×3); C to 2 Ru; H to 3 Ru"}}, "at_the_top": {"bonds_to_the_slab_Å": {"C8–Ru(s)": [2.18], "C9–Ru(s)": [2.27], "C11–Ru(s)": [2.28, 2.52], "C13–Ru(s)": [2.27], "H14–Ru(s)": [1.74]}, "own_bonds_Å": {"C1–C5": 1.52, "C5–C8": 1.52, "C8–C9": 1.46, "C9–C11": 1.48, "C11–C13": 1.47, "C8–C16": 1.53, "C13–C16": 1.53}, "bader_charge_e": -0.35, "bader_charges_e": {"C1": 0.02, "C5": 0.06, "C8": -0.1, "C9": -0.17, "C11": -0.17, "C13": -0.09, "C16": 0.03}, "work_function_eV": {"clean": 5.3, "with_it": 4.08}, "d_band_centre_of_the_bonded_atoms_when_clean_eV": -1.46, "largest_move_of_a_slab_atom_Å": 0.15, "wavenumbers_cm-1": "643i 55 94 96 129 143 201 217 256 302 367 406 454 566 576 631 713 739 772 839 881 910 919 937 949 1022 1032 1038 1085 1110 1128 1167 1222 1226 1246 1268 1296 1325 1353 1377 1405 1416 1429 1619 2741 2797 2853 2868 2882 2966 3016 3018 3021 3041", "structure_Å": "C1 0.00 0.00 3.22; H2 -0.40 -0.89 3.73; H3 0.36 -0.36 2.22; H4 0.89 0.35 3.76; C5 -1.06 1.08 3.07; H6 -1.37 1.41 4.09; H7 -1.97 0.67 2.60; C8 -0.60 2.31 2.30; C9 -1.54 3.39 2.05; H10 -2.58 3.33 2.39; C11 -0.81 4.68 2.05; H12 -1.29 5.59 2.42; C13 0.60 4.42 2.38; H14 1.62 4.58 1.42; H15 1.08 5.16 3.04; C16 0.70 2.95 2.79; H17 1.63 2.45 2.42; H18 0.75 2.88 3.90; Ru(s) -0.90 2.34 0.14; Ru(s) 0.44 4.75 0.14; Ru(s) -2.26 4.71 0.00"}}, "run_times": ["a search for a fragment's poses with the learned potential PET-MAD (82 atoms): 273 s on 16 vCPUs (AMD EPYC).", "a search for a step's saddles with the learned potential PET-MAD (82 atoms): 384 s on 16 vCPUs (AMD EPYC).", "rev-vdW-DF2 search for a saddle and its ends in our DFT code, with the learned potential PET-MAD choosing the steps (82 atoms): 762 s on 16 vCPUs (AMD EPYC).", "rev-vdW-DF2 relaxation of a slab in our DFT code (64 atoms): 29 s on 16 vCPUs (AMD EPYC).", "rev-vdW-DF2 single point on a slab in our DFT code, with a search for lower electronic states, 3 runs (64 to 82 atoms): 18 to 319 s each on 16 vCPUs (AMD EPYC).", "r²SCAN+rVV10 single point on a slab in our DFT code, with a search for lower electronic states, 2 runs (64 to 82 atoms): 115 to 154 s each on 16 vCPUs (AMD EPYC).", "optB88-vdW single point on a slab in our DFT code, with a search for lower electronic states, 2 runs (64 to 82 atoms): 35 to 61 s each on 16 vCPUs (AMD EPYC).", "RPBE single point on a slab in our DFT code, with a search for lower electronic states, 2 runs (64 to 82 atoms): 31 to 53 s each on 16 vCPUs (AMD EPYC).", "searches for saddles and their ends with a learned potential, and not DFT (82 atoms): 12 s on one shared H100.", "rev-vdW-DF2 force constants of an adsorbate by finite differences in our DFT code, 3 runs (82 atoms): 469 to 610 s each on 16 vCPUs (AMD EPYC)."]}